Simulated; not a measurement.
{"formula": "Ag7AsS6", "space_group": "P2_13", "property": "elastic stiffness", "method": {"name": "r²SCAN, from the stresses under strains of about 1% with the atoms relaxed, at 0 K", "program": "dft", "known_error": "In our tests of r²SCAN on semiconductors and insulators without moments, the bulk modulus was typically 6% from the measured one (167 crystals), and the shear modulus 4%, mostly too high (57)."}, "notes": ["The constants are the independent ones, in Voigt's notation.", "The first three moduli are a polycrystal's, as Hill's means of Reuss's and Voigt's bounds, and they give the sound speeds and the Debye temperature. The hydrostatic bulk modulus is a single crystal's, in the limit of zero pressure. The minimum conductivity is Cahill's estimate of what vibrations alone would carry in the same solid fully disordered, at high temperature, and isn't the crystal's.", "An elastically stable crystal can still have unstable vibrations.", "The remaining notes are on the crystal's structure and ground state.", "r²SCAN puts Cu's and Ag's filled d levels too high, so such a compound's gap is typically 0.6 to 1.1 eV too narrow, and can close."], "values": {"bulk_modulus_GPa": 48.6, "shear_modulus_GPa": 14.1, "young_modulus_GPa": 38.6, "poisson_ratio": 0.37, "elastically_stable": true, "elastic_constants_GPa": {"C11": 64.4, "C12": 40.7, "C44": 15.9}, "density_g_per_cm3": 5.85, "hydrostatic_bulk_modulus_GPa": 48.6, "bulk_modulus_bounds_GPa": [48.6, 48.6], "shear_modulus_bounds_GPa": [14.0, 14.3], "universal_anisotropy_index": 0.11, "bulk_over_shear_modulus": 3.44, "young_moduli_along_x_y_z_GPa": [32.9, 32.9, 32.9], "linear_compressibilities_along_x_y_z_per_TPa": [6.86, 6.86, 6.86], "longitudinal_sound_speed_km_per_s": 3.4, "transverse_sound_speed_km_per_s": 1.55, "mean_sound_speed_km_per_s": 1.75, "debye_temperature_K": 190, "minimum_lattice_thermal_conductivity_W_per_m_K": 0.48}, "measured": ["Measured: density 5.96 g/cm³ (billingsleyite)."], "structure": {"cell": {"a": 10.51}, "sites": [["Ag", "4a", 0.349, 0.349, 0.349], ["Ag", "12b", 0.0126, 0.2792, 0.0097], ["Ag", "12b", 0.0742, 0.8998, 0.7353], ["As", "4a", 0.7482, 0.7482, 0.7482], ["S", "4a", 0.217, 0.217, 0.217], ["S", "4a", 0.4819, 0.4819, 0.4819], ["S", "4a", 0.8691, 0.8691, 0.8691], ["S", "12b", 0.1294, 0.1219, 0.8631]], "relaxed_in": "r²SCAN", "starting_structure": "a measured one from the Crystallography Open Database"}, "ground_state": {"method": "r²SCAN", "program": "dft", "energy_above_hull_meV_per_atom": 0, "magnetic_order": "none"}, "run_times": {"this_property": ["r²SCAN relaxation in a fixed cell for the elastic constants, 3 runs (56 atoms, 54 k-points, 5 steps): 1.9 to 7.9 min each on 16 vCPUs (AMD EPYC), summing to 16 min.", "r²SCAN single point for the elastic constants (56 atoms, 54 k-points): 36 s on 16 vCPUs (AMD EPYC).", "Together these used 4.5 vCPU-hours."]}}